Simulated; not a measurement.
{"formula": "Na3Tb2DyTe6", "space_group": "C2/m", "property": "refractive index and optical absorption", "method": {"name": "r²SCAN+rVV10 by independent particles, moved to HSE06's gap, without excitons, local fields, phonons or spin–orbit coupling", "program": "our DFT code", "known_error": "We have no test with 4f electrons held in the core, and in our tests on 54 other crystals with direct gaps over 1.2 eV, it missed the refractive index measured below the gap by 3% on average."}, "notes": ["If p, d or f levels of Te form a band edge, spin–orbit coupling mixes them, which can brighten a weak or forbidden transition, though not one that parity forbids, and can shrink the spread between polarisations. The 4f electrons of Tb and Dy are held in the core, so every transition from or to them is missing, and the real crystal can absorb light below these onsets.", "The onsets share the error of HSE06's gap. In our tests on six semiconductors with 4f electrons in the core, HSE06's gap was narrower than the measured one, mostly an edge of absorption, by 0.35 eV on average and by up to 0.6.", "Coordinates of k are in the reciprocal axes of the conventional cell.", "The remaining notes are on the crystal's structure and ground state.", "Tb and Dy are calculated as trivalent, with their 4f electrons held in the core, so those moments and levels are left out. Their PAW files are pslibrary's, regenerated with an added f projector that was set by agreement with VASP.", "The gap in r²SCAN+rVV10 is typically 20 to 30% too narrow, by our tests.", "With spin–orbit coupling a gap in r²SCAN+rVV10 is usually too narrow, so it needn't be nearer the real one than the gap without.", "The ground state's values with spin–orbit coupling are our DFT code's without it, plus the changes that VASP finds in r²SCAN, since our DFT code can't add it with our PAW files that hold 4f electrons in the core."], "caution": "Some of these results are doubtful; see the notes after them.", "values": {"refractive_index_at_long_wavelengths": 2.62, "electronic_permittivity": 6.88, "refractive_index_at_589_nm": 2.96, "refractive_index_at_589_nm_by_polarisation": {"perpendicular to the ab plane": 2.74, "along a": 3.06, "along b": 3.06}, "birefringence_at_long_wavelengths": 0.175, "birefringence_at_589_nm": 0.318, "abbe_number": null, "onset_of_direct_absorption_at_1_per_μm_eV": 2.86, "onset_above_band_gap_eV": 1.11, "onset_of_direct_absorption_at_10_per_μm_eV": 2.93, "direct_absorption_at_589_nm_per_μm": 0, "efficiency_of_an_ideal_solar_cell_0.5_μm_thick_by_direct_absorption_percent": 3.5}, "structure": {"cell": {"a": 7.617, "b": 13.19, "c": 7.848, "beta": 108.87}, "sites": [["Na", "2a", 0, 0, 0], ["Na", "4g", 0, 0.333, 0], ["Tb", "4h", 0, 0.1666, 0.5], ["Dy", "2d", 0, 0.5, 0.5], ["Te", "4i", 0.2465, 0, 0.736], ["Te", "8j", 0.2448, 0.3339, 0.7359]], "relaxed_in": "r²SCAN+rVV10", "starting_structure": "a calculated one from the Alexandria database"}, "ground_state": {"method": "r²SCAN+rVV10", "program": "our DFT code", "energy_above_hull_meV_per_atom": 0, "magnetic_order_without_4f_moments": "none"}, "notes_on_the_results": {"notes": ["Every transition is moved up by 0.38 eV, which makes the least direct gap 2.42 eV, as in HSE06. The band gap in HSE06 is 1.76 eV, and without phonons nothing is absorbed between the two.", "The transition across r²SCAN+rVV10's least direct gap, at a point near k = (0.01, 0.8, 0), is forbidden or nearly so: its Kane energy 2|p|²/m is under 0.01 eV. The first transition at that point whose mean Kane energy is 1 eV or more lies 0.71 eV higher.", "Direct absorption that is under 1 per μm, but can still matter in a thick piece, begins at the least direct gap of 2.42 eV.", "Some polarisation reaches 1 per μm at 2.85 eV, and at 2.96 eV all of them do, a spread of 0.11 eV. The first polarisation lies along b and the last perpendicular to the ab plane, 90° apart.", "Up to 9 eV, the mean ε₂, smoothed by 0.1 eV, has peaks of 16 at 3.2 eV and 11 at 5.4 eV.", "The mean index rises by 0.4161 from 656 to 486 nm, for an Abbe number of 4.7, which doesn't count, since the crystal absorbs at or near those wavelengths.", "Sunlight (AM1.5G) offers 20.9 mA/cm² above the band gap of 1.76 eV, of which a film 500 nm thick on a mirror, with no reflection at its front, absorbs 2.7 by direct transitions. With only the radiative loss of a perfect absorber with that gap, a film's efficiency would be 3.5%. With so indirect a gap a real film also absorbs with a phonon's help, as silicon does, and could be far more efficient.", "Spin–orbit coupling, which is left out, narrows the least direct gap by an estimated 0.13 eV, and may move the onsets by as much. A solar cell's efficiency could be far from this one.", "The remaining notes are on the crystal's structure and ground state.", "The ground state's band edges weren't searched for again with spin–orbit coupling, so its gap with that may be too wide."]}, "run_times": {"this_property": ["Our DFT code, HSE06 single point with band energies (12 atoms, 36 k-points, bands at 5 k-points): 4.8 min on 16 vCPUs (Intel Xeon).", "Our DFT code, r²SCAN+rVV10 single point with independent-particle optics (12 atoms, 60 k-points, 159 bands, k·p interpolation between the k-points): 3.8 min on 4 vCPUs (Intel Xeon).", "Our DFT code, r²SCAN+rVV10 single point with independent-particle optics (12 atoms, 60 k-points, 1 k-point for the optics, 39 empty bands): 71 s on 4 vCPUs (Intel Xeon).", "Together these used 98 vCPU-minutes."]}}